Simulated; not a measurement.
{"formula": "YScSn2", "space_group": "Pmc2_1", "property": "orbital make-up of the electronic states", "method": {"name": "r²SCAN, with Löwdin's projections of the states", "program": "our DFT code", "known_error": "In our tests on 61 crystals, our DFT code and VASP agreed within 0.05 eV on a centre and 1 point on a share nine times in ten, but another choice of orbitals often changes a share by 10 to 60% of itself, and typically moves a centre by 0.1 eV, or by 0.3 for an early metal's d and 0.7 for a metal's p."}, "notes": ["Our DFT code projects the states on free atoms' orbitals, made orthogonal by Löwdin's method, and our own script averages over energy, so counts and shares are approximate.", "A shell's centre is the mean energy of the middle 80% of its filled states, over all its element's atoms, and its marks are the means around their 10% and 90% points. Its count includes its share of the bonds, so a formally empty shell has one too.", "Energies are from the Fermi level, and states are counted down to −17 eV. A shell may have gaps between its marks, so its centre is a mean and needn't be a level. Weight in a distant band can pull a mark far out, and the centre too.", "Densities of states are of both spins, and are converged to about 5%, except beside narrow peaks and in dips. Those at the Fermi level are averaged over about 0.1 eV, so beside a steep edge they take in its tail.", "The rest of the states lies in shells that aren't named, such as most elements' outer s, or in no orbital, as between the atoms. Most metals' empty p shells aren't projected on, so their neighbours' counts and shares take in part of that weight.", "The d shells of Y and Sc are wide enough to take in part of the neighbours' states, so their weight in the filled states and at the Fermi level can be too high.", "These states are calculated without spin–orbit coupling, which would split Sn 5p."], "structure": {"cell": {"a": 4.189, "b": 5.981, "c": 8.218}, "sites": [["Y", "2a", 0, 0.1239, 0], ["Sc", "2b", 0.5, 0.3783, 0.365], ["Sn", "2a", 0, 0.4091, 0.6362], ["Sn", "2b", 0.5, 0.0878, 0.7292]], "relaxed_in": "r²SCAN", "starting_structure": "a calculated one from the Alexandria database"}, "values": {"filled_shells": {"Y 4d": {"electrons_per_atom": 2.2, "centre_eV": -2.04, "lower_mark_eV": -6.5, "upper_mark_eV": -0.3}, "Sc 3d": {"electrons_per_atom": 1.8, "centre_eV": -1.41, "lower_mark_eV": -4.7, "upper_mark_eV": -0.2}, "Sn 5s": {"electrons_per_atom": 1.4, "centre_eV": -7.8, "lower_mark_eV": -9.7, "upper_mark_eV": -4.8}, "Sn 5p": {"electrons_per_atom": 3.0, "centre_eV": -2.65, "lower_mark_eV": -5.7, "upper_mark_eV": -1.0}}, "states_at_the_fermi_level_per_eV_per_atom": 0.47, "mean_states_per_eV_per_atom_in_ranges_from_the_fermi_level": {"−1.5 to 0 eV": 0.55, "−0.3 to 0 eV": 0.47, "0 to 0.3 eV": 0.56, "0 to 1.5 eV": 0.61}, "shares_at_the_fermi_level_percent": {"Sc 3d": 42, "Y 4d": 32, "Sn 5p": 20, "Sn 5s": 1, "the rest": 5}, "states_at_the_fermi_level_per_eV_per_atom_of_its_element": {"Y 4d": 0.61, "Sc 3d": 0.8, "Sn 5s": 0.01, "Sn 5p": 0.19}}, "ground_state": {"method": "r²SCAN", "program": "our DFT code", "energy_above_hull_meV_per_atom": 85, "magnetic_order": "none"}, "notes_on_the_results": {"notes": ["Within 1.5 eV of the Fermi level the density of states, per eV and atom and averaged over about 0.1 eV, is highest (1.09) at the upper end of that range. Within 1.5 eV of the Fermi level it is lowest (0.33) at +0.90 eV."]}, "run_times": {"this_property": ["Our DFT code, r²SCAN single point with density of states (8 atoms, 270 k-points, 1,408-point k-mesh for the density of states): 48 s on 16 vCPUs (Intel Xeon)."]}}